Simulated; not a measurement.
{"formula": "BaCu2CoSe4", "space_group": "Ama2", "property": "magnetic moments under pressure", "method": {"name": "r²SCAN, from cells of slightly less and more volume with the shape and atoms relaxed, at 0 K", "program": "dft", "known_error": "In our tests of r²SCAN on three strongly magnetic metals, the net moment's fall with pressure was within 12% of the measured one in two of them, but three times too small in YFe₂, and in 29 crystals whose d ln m/d ln V was 1 or more, another meta-GGA found no magnetic order in half, and typically differed by a factor of two in the rest."}, "notes": ["The remaining notes are on the crystal's structure and ground state.", "Without a U, r²SCAN can turn an insulating sulfide or selenide with moments into a metal, as r²SCAN did GaV₄S₈ in our tests, though most such metals had no gap in HSE06 either.", "r²SCAN can give a metal moments that are too large, or that the real one lacks, and can choose the wrong order."], "values": {"log_moment_slope_with_log_volume": 0.88, "hydrostatic_bulk_modulus_GPa": 46.6}, "structure": {"cell": {"a": 10.532, "b": 11.459, "c": 6.505}, "sites": [["Ba", "4a", 0, 0, 0], ["Cu", "8c", 0.125, 0.2178, 0.4084], ["Co", "4b", 0.25, 0.3627, 0.9083], ["Se", "4b", 0.25, 0.0558, 0.294], ["Se", "4b", 0.25, 0.3773, 0.2643], ["Se", "8c", 0.0818, 0.2563, 0.7667]], "relaxed_in": "r²SCAN", "starting_structure": "a calculated one from the Open Quantum Materials Database"}, "ground_state": {"method": "r²SCAN", "program": "dft", "energy_above_hull_meV_per_atom": 69, "magnetic_order": "ferromagnetic"}, "notes_on_the_results": {"notes": ["With 2% less and more volume (steps of 0.02 in ln V), and the shape and atoms relaxed, in the same magnetic order, the pressure changes by +0.97 and −0.89 GPa, which is a bulk modulus of 46.6 GPa. Each 1% of volume changes a by 0.24%, b by 0.40% and c by 0.36%.", "The integral of the spin density's size, which is 0.34 μB per atom, changes by −1.75% when squeezed and by +1.75% when stretched, so d ln m/d ln V is 0.88. The net moment changes by +0.020 and −0.020 μB per formula unit."]}, "run_times": {"this_property": ["r²SCAN relaxation in a fixed cell, 8 runs (16 atoms, 256 k-points, spin-polarised): from 91 s (3 steps) to 4.5 min (4 steps) on 16 vCPUs (Intel Xeon), summing to 21 min."]}}